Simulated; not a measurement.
{"formula": "KV5Se8", "space_group": "Cm", "property": "Bader charges", "method": {"name": "r²SCAN, with Bader's analysis of the density", "program": "our DFT code", "known_error": "In our tests on over 100 crystals, our DFT code's and VASP's mean charges of an element differed by 0.01 e in the median, and by about 0.3 e at most, in perchlorates, where our DFT code's match a calculation with all the electrons."}, "notes": ["Sites are numbered by element in the order of the structure's list, and are given only where an element's atoms differ by 0.05 e or more.", "A Bader charge is not an oxidation state: in a salt it's usually smaller, and in an alloy it also counts how the atoms share the space.", "Our own script averages the atoms' charges, and gives any maximum of the density on a bond between two like atoms of a non-metal or metalloid to those atoms.", "The remaining notes are on the crystal's structure and ground state.", "r²SCAN can choose the wrong magnetic order, or give one to a crystal that really has none."], "caution": "The crystal's structure or ground state is in some doubt; see the notes after the results.", "values": {"mean_charges_e": {"K": 0.84, "V": 1.37, "Se": -0.96}, "charges_of_unlike_sites_e": {"Se1": -0.94, "Se2": -1.02, "Se3": -0.92, "Se4": -0.97, "Se5": -0.96, "Se6": -0.9, "Se7": -1.02, "Se8": -0.96}, "mean_basin_volumes_Å3": {"K": 21.4, "V": 10.6, "Se": 28.1}}, "structure": {"cell": {"a": 18.821, "b": 3.675, "c": 8.963, "beta": 105.25}, "sites": [["K", "2a", 0, 0, 0], ["V", "2a", 0.1523, 0, 0.4875], ["V", "2a", 0.2192, 0, 0.8636], ["V", "2a", 0.5132, 0, 0.5004], ["V", "2a", 0.7951, 0, 0.1615], ["V", "2a", 0.8468, 0, 0.5268], ["Se", "2a", 0.0799, 0, 0.6773], ["Se", "2a", 0.2631, 0, 0.3493], ["Se", "2a", 0.3443, 0, 0.0199], ["Se", "2a", 0.4224, 0, 0.6832], ["Se", "2a", 0.5884, 0, 0.3127], ["Se", "2a", 0.6689, 0, 0.999], ["Se", "2a", 0.7409, 0, 0.6658], ["Se", "2a", 0.9305, 0, 0.3495]], "relaxed_in": "r²SCAN", "starting_structure": "a calculated one from the Materials Project"}, "ground_state": {"method": "r²SCAN", "program": "our DFT code", "energy_above_hull_meV_per_atom": 0, "magnetic_order": "ferromagnetic", "kind_of_order_is_decided_in_this_method": false}, "notes_on_the_results": {"notes": ["The remaining notes are on the crystal's structure and ground state.", "The crystal's relaxation began in space group C2/m with 14 atoms in the primitive cell, and didn't keep that symmetry.", "The magnetic order is undecided, since an order that lay near or below parallel spins in rougher runs has no final run on this structure.", "Calculated moments can open a gap as narrow as this crystal's in one that is really a metal, as r²SCAN's do in TaSe₂, though a real gap may also be wider."]}, "run_times": {"this_property": ["Our DFT code, r²SCAN single point with Bader charges (14 atoms, 432 k-points, spin-polarised): 2.1 min on 16 vCPUs (AMD EPYC)."]}}